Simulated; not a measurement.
{"formula": "SbSI", "space_group": "Pnma", "property": "the elastic constants, and the bulk, shear and Young's moduli, in a hybrid", "method": {"name": "small strains in a hybrid, starting from the crystal as relaxed in B3LYP", "program": "dft", "run_in": "B3LYP", "in_general": "The crystal is strained slightly along each independent direction, in the hybrid that relaxed it and its own magnetic order. Each cell's atoms are relaxed on a coarse k-mesh, and r²SCAN's change of stress on a fine one corrects for that, except in a magnetic or correlated insulator, or where a strain nearly closes r²SCAN's gap. The moduli are Hill's means at 0 K. The DFT code relaxes the crystal and each strained cell's atoms, and gives the stresses. Our own scripts combine them and fit the constants."}, "caution": "Some of these results are doubtful; see the notes after them.", "structure": {"cell": {"a": 10.131, "b": 4.216, "c": 11.786}, "sites": [["Sb", "4c", 0.0694, 0.25, 0.1228], ["S", "4c", 0.3598, 0.25, 0.4828], ["I", "4c", 0.0489, 0.25, 0.7094]], "relaxed_in": "B3LYP", "starting_structure": "a measured one from the Crystallography Open Database"}, "values": {"bulk_modulus_in_GPa": null, "shear_modulus_in_GPa": null, "Young's_modulus_in_GPa": null}, "notes_on_the_results": {"notes": ["There are no elastic constants in B3LYP. The strained cells are first relaxed in r²SCAN, from the hybrid's structure. There a strain of about 1% moves atoms by up to 0.19 Å, too far for the stresses to be taken as linear in it. So in that functional, and at that lattice, the crystal is very soft along that motion, or unstable."], "on_the_method": {"caveats": ["Its layers, chains or molecules are all but unbound in this functional, so its volume probably depends on where the relaxation stopped."]}}, "run_times": {"this_calculation": ["r²SCAN relaxation in a fixed cell for the elastic constants, 7 runs (12 atoms, 40 k-points): from 32 s (9 steps) to 3.8 min (28 steps) on 16 vCPUs, summing to 12 min."]}}